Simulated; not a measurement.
{"material": "amorphous La₅₁Ta₄₉ oxide", "nominal_atomic_percent": {"La": 17.06, "O": 66.56, "Ta": 16.39}, "how_its_cells_were_made": "The learned potential PET-MAD-S 1.6 cooled 6 melts of about 102 atoms (starting temperature 4000 to 4500 K) at 87 to 98 K/ps, with its pressure corrected to DFT's, to 45% of their starting temperature, and then to 300 K in a few ps. VASP, in r²SCAN+rVV10 without spin, then relaxed each glass's atoms and volume at 0 K. Springs kept the hot anions from pairing. So fast a quench leaves more disorder than a real glass has, and the composition may really crystallise or unmix.", "cell": "Number 2 of 6. One cell's values scatter about the glass's.", "atoms_in_the_cell": {"La": 18, "O": 67, "Ta": 16}, "structure": {"method": "A learned potential's quench, last relaxed in r²SCAN+rVV10 by our DFT code.", "cubic_cell_side_angstrom": 11.401, "positions_angstrom": {"La": [[1.29, 6.24, 9.8], [5.0, 5.82, 10.13], [5.43, 2.0, 4.89], [10.46, 7.32, 3.83], [2.24, 8.2, 1.67], [8.48, 4.95, 1.53], [10.9, 1.9, 8.16], [6.75, 8.17, 1.05], [9.67, 9.19, 7.93], [6.6, 2.43, 8.51], [4.07, 9.41, 4.58], [0.8, 2.23, 4.68], [7.98, 1.12, 2.05], [2.96, 2.43, 10.24], [8.92, 5.08, 9.36], [8.41, 4.49, 5.51], [4.04, 5.1, 6.61], [0.23, 10.63, 10.61]], "O": [[2.53, 1.46, 0.85], [2.65, 6.22, 0.4], [1.36, 4.12, 11.11], [8.34, 10.51, 6.14], [0.51, 1.73, 10.47], [9.34, 9.54, 3.51], [2.45, 9.73, 11.33], [5.17, 4.51, 3.83], [0.56, 8.89, 8.79], [10.58, 6.13, 5.85], [6.45, 6.23, 5.27], [3.04, 8.1, 9.08], [0.46, 3.47, 1.98], [5.81, 3.56, 6.53], [6.78, 8.03, 3.45], [3.19, 4.12, 2.36], [10.23, 7.0, 9.39], [1.67, 6.58, 7.18], [8.47, 8.01, 5.65], [6.05, 9.05, 5.83], [9.74, 0.69, 3.81], [7.23, 8.86, 7.99], [9.55, 2.66, 1.23], [4.49, 7.78, 2.48], [10.39, 5.09, 0.02], [10.53, 0.82, 6.1], [7.96, 6.66, 10.98], [10.75, 3.54, 5.95], [7.88, 2.3, 4.51], [2.59, 9.8, 6.46], [4.69, 10.22, 8.19], [7.07, 10.48, 0.94], [3.39, 4.77, 8.96], [0.29, 7.94, 0.13], [1.02, 6.26, 2.64], [3.52, 10.5, 2.62], [2.42, 11.08, 9.03], [8.68, 2.39, 7.14], [0.01, 8.7, 6.17], [4.54, 0.15, 10.63], [1.08, 0.49, 3.02], [4.21, 1.66, 8.16], [1.75, 1.34, 6.84], [1.92, 4.25, 5.7], [8.12, 6.02, 7.39], [9.36, 9.3, 10.61], [5.32, 9.02, 10.69], [6.66, 4.45, 9.49], [10.41, 11.18, 8.78], [5.38, 6.69, 7.81], [0.14, 4.53, 8.39], [7.02, 11.22, 8.92], [0.54, 9.19, 3.08], [9.05, 5.39, 3.59], [4.6, 11.32, 5.97], [6.78, 0.87, 6.58], [10.36, 11.06, 1.25], [9.23, 7.44, 1.64], [6.93, 3.24, 1.98], [4.83, 1.85, 2.38], [4.63, 3.73, 0.06], [3.97, 6.96, 4.85], [6.95, 1.47, 11.07], [3.06, 1.69, 4.24], [9.68, 2.98, 9.96], [5.91, 5.72, 1.71], [6.88, 11.02, 3.96]], "Ta": [[1.7, 4.85, 1.57], [1.46, 8.49, 7.25], [10.9, 10.79, 2.94], [3.67, 9.66, 9.92], [6.29, 10.51, 7.22], [3.06, 0.89, 2.49], [8.72, 1.03, 5.7], [5.36, 6.45, 3.64], [9.85, 7.64, 11.2], [6.35, 11.2, 10.74], [6.89, 7.29, 6.87], [0.43, 5.0, 6.58], [5.13, 3.77, 1.86], [7.74, 9.39, 4.47], [3.18, 0.29, 7.36], [10.92, 3.15, 0.04]]}}, "density": {"method": "The volume that VASP's r²SCAN+rVV10 gave after the learned potential's quench.", "known_error": "It was 4% from the measured density (root mean square) in 45 oxide glasses and dense films.", "g_per_cm3": 7.25}, "thermal_conductivity": {"method": "Calculated by the harmonic theory of Allen and Feldman, in r²SCAN+rVV10 without spin, by our plane-wave PAW DFT code. That relaxed the cell's atoms again at its volume, to 0.003 eV/Å, and found its force constants by perturbation theory, at 500 eV and Γ. They were interpolated to 4×4×4 wavevectors, with the long-ranged forces of the Born charges. A mode's diffusivity sums its couplings to the others by the heat flux, and we gave that sum's delta function a Gaussian's standard deviation of 0.95 meV, which is four spacings of the lower half of the modes. The modes have Bose–Einstein statistics, and the structure is frozen at every temperature. Anharmonicity, the long free paths of sound waves, any electrons' heat and a film's interfaces are left out.", "known_error": "It usually reads low, and it failed its check on films. For about 55 bulk oxide glasses at room temperature, it gave a median 0.8 of the measured value, and 0.65 to 1.1 for eight in ten. About a quarter of those were measured as diffusivities, which we multiplied by our own heat capacities. For 19 oxide and nitride films the median was 0.8 too, but that range was 0.5 to 1.6, and it predicted the changes between one laboratory's films no better than assuming none. In–Zn and In–Ga–Zn oxides read 0.45 to 0.75, and no oxide of Hf or Zr could be checked. Other temperatures are nearly unchecked, and the cold values can be much lower still, as Si₃N₄'s was at 100 K.", "at_300_k_w_per_m_k": 0.656, "along_x_y_and_z_at_300_k_w_per_m_k": [0.662, 0.681, 0.626], "by_temperature_w_per_m_k": {"100 K": 0.367, "150 K": 0.479, "200 K": 0.559, "250 K": 0.616, "300 K": 0.656, "400 K": 0.707, "500 K": 0.736, "600 K": 0.753}}, "dielectric_response": {"method": "Perturbation theory in r²SCAN+rVV10 by our DFT code, on a shifted 2×2×2 mesh, with the ions' part from the harmonic modes at Γ. One soft mode can dominate that part in a cell.", "known_error": "These weren't themselves checked against measurements. In 356 oxide cells both constants were a median 2% above those of a method in VASP, whose static constant erred by about 25% against measured oxides. That one was 1.6 to 1.8 times too high for five of nine films with much La or Zr, and only 0.4 to 0.6 of the four highest measured constants, those of Nb₂O₅, SrTa₂O₆, LaLuO₃ and a bismuth borate.", "electronic_dielectric_constant": 4.23, "static_dielectric_constant": 24.9, "mean_born_charges_e": {"La": 4.29, "O": -2.43, "Ta": 5.37}}, "run_times": ["r²SCAN+rVV10 relaxation, perturbation theory with a field and Allen–Feldman sums in our DFT code (101 atoms): 670 s on 16 vCPUs (AMD EPYC)."]}